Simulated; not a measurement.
{"formula": "ZnCoCr4O8", "space_group": "F-43m", "property": "surface energy and band edges", "of": {"face": "(1 1 0)", "terminations": ["2 O, with 2 Cr at 0.14 Å beneath it as cut", "ZnCoCr2O4, with 2 O at 1.34 Å beneath it as cut"]}, "method": {"name": "r²SCAN+U (U = 2.3 eV on Co and 1 eV on Cr) on a slab, with HSE06 for the band edges that are marked so", "program": "dft"}, "notes": ["The cut breaks 16.2 Cr–O (1.99 to 2.00 Å), 2.0 Co–O (1.97 Å) and 2.0 Zn–O (1.97 Å) bonds per nm², for the two new faces together.", "The slab's two sides differ, so its energy and stress are their means, and any pair of numbers is in the order of the terminations.", "The slab is bare and stoichiometric. A learned potential (PET-OMat) chose its cut and starting positions, from which r²SCAN+U relaxed it, with its middle held.", "The remaining notes are on the crystal's structure and ground state.", "In our tests on oxides, the gap in r²SCAN with a U missed measured ones by 0.5 eV on average, and was about as often too wide as too narrow.", "r²SCAN+U can choose the wrong magnetic order, or give one to a crystal that really has none."], "caution": "Some of these results are doubtful; see the notes after them.", "structure": {"cell": {"a": 8.339}, "sites": [["Zn", "4a", 0, 0, 0], ["Co", "4c", 0.25, 0.25, 0.25], ["Cr", "16e", 0.625, 0.625, 0.625], ["O", "16e", 0.3867, 0.3867, 0.3867], ["O", "16e", 0.8639, 0.8639, 0.8639]], "relaxed_in": "r²SCAN+U (U = 2.3 eV on Co and 1 eV on Cr)", "starting_structure": "a calculated one from the Materials Project", "slab": {"atoms": 168, "thickness_A": 17.6, "surface_cell": {"a": 10.23, "b": 10.23, "gamma": 109.5}}}, "values": {"mean_surface_energy_J_per_m2": null, "ionisation_energy_eV": null, "electron_affinity_eV": null}, "ground_state": {"method": "r²SCAN+U", "program": "dft", "energy_above_hull_meV_per_atom": 1, "magnetic_order": "antiferromagnetic", "kind_of_order_is_decided_in_this_method": false}, "notes_on_the_results": {"notes": ["Those differ slightly, which adds to the error of any difference between the runs, and can by itself fail a check.", "The slab, or the cell that it's set against, may not have kept the crystal's state of spins and orbitals, since the slab has under a quarter of that cell's gap. So its figures are unreliable, and none is given as a value.", "In the slab's middle, the orbitals that have a U started from the crystal's own filling. Near its faces they went on from a thinner slab's, which had started from that too. The free atoms were slightly shaken. Some or all of the outer Co and Cr ions ended in another filling than the crystal's. The outer ions' other fillings weren't searched, and one may lie lower.", "The remaining notes are on the crystal's structure and ground state.", "The magnetic order is undecided, since the lowest states are too close to rank with confidence.", "The gap depends on the order: in r²SCAN+U and on the same k-points, another state, with a net moment of 3.0 μB per formula unit, has a gap that is 0.35 eV narrower.", "In its magnetic order, a distortion strains the crystal by up to 0.5% and shifts atoms by up to 0.02 Å, which is averaged out in the structure that is given."], "on_the_method": {"known_error": "None applies, since it gives no value."}}, "run_times": {"this_property": ["The learned potential PET-OMat, first guess at the structure, which DFT may not use (28 atoms): 9 s on 4 vCPUs (AMD EPYC).", "The learned potential PET-OMat, screening and relaxations of candidate slabs, 8 runs: from 11 s (at most 96 atoms) to 3.6 min (at most 200 atoms, 3 faces) on 16 vCPUs, summing to 13 min.", "r²SCAN+U single point, 31 runs (spin-polarised): from 12 s (28 atoms, 48 k-points) to 13 min (168 atoms, 9 k-points, cell with vacuum) on 16 vCPUs, summing to 2.0 h.", "r²SCAN+U single point, 10 runs (spin-polarised, cell with vacuum): from 22 min (112 atoms, 60 k-points) to 3.2 h (252 atoms, 24 k-points) on 32 vCPUs, summing to 9.1 h.", "r²SCAN+U relaxation in a fixed cell, 9 runs (spin-polarised): from 49 s (28 atoms, 48 k-points, 5 steps) to 25 min (84 atoms, 6 k-points, cell with vacuum, 22 steps) on 16 vCPUs, summing to 88 min.", "r²SCAN+U relaxation in a fixed cell, 2 runs (168 atoms, 9 k-points, spin-polarised, cell with vacuum, 7 steps): 13 to 22 min each on 32 vCPUs.", "r²SCAN+U single point with band energies, 4 runs (spin-polarised, cell with vacuum): from 8.1 min (140 atoms, 8 k-points, bands at 22 k-points) to 25 min (168 atoms, 9 k-points, bands at 14 k-points) on 16 vCPUs, summing to 63 min.", "r²SCAN+U single point with band energies (28 atoms, 24 k-points, bands at 1 k-point, spin-polarised): 54 s on 4 vCPUs (Intel Xeon).", "HSE06 single point with band energies (28 atoms, 24 k-points, bands at 2 k-points, spin-polarised): 60 s on 16 vCPUs (AMD EPYC).", "HSE06 single point, 4 runs (spin-polarised, cell with vacuum): from 2.6 h (84 atoms, 6 k-points) to 14 h (112 atoms, 4 k-points) on 32 vCPUs, summing to 29 h.", "HSE06 single point, with its SCF unconverged, 3 runs (spin-polarised, cell with vacuum): from 14 min (84 atoms, 6 k-points) to 48 min (112 atoms, 4 k-points) on 32 vCPUs, summing to 1.7 h.", "r²SCAN+U single point, with its SCF unconverged (84 atoms, 16 k-points, spin-polarised, cell with vacuum): 2.5 h on 16 vCPUs (AMD EPYC).", "r²SCAN+U single point, with its SCF unconverged (84 atoms, 100 k-points, spin-polarised, cell with vacuum): 15 h on 32 vCPUs (Intel Xeon).", "r²SCAN+U single point, out of memory (84 atoms, 16 k-points, spin-polarised, cell with vacuum): 10 s on 16 vCPUs (Intel Xeon).", "r²SCAN+U single point, out of memory (84 atoms, 100 k-points, spin-polarised, cell with vacuum): 19 s on 32 vCPUs (Intel Xeon).", "r²SCAN+U single point (84 atoms, 16 k-points, spin-polarised, cell with vacuum): 87 min on 16 vCPUs (Intel Xeon).", "r²SCAN+U single point (84 atoms, 100 k-points, spin-polarised, cell with vacuum): 3.6 h on 32 vCPUs (Intel Xeon).", "r²SCAN+U single point, unfinished (252 atoms, 24 k-points, spin-polarised, cell with vacuum): 2.6 h on 32 vCPUs (AMD EPYC).", "Together these used 2116 vCPU-hours.", "These runs were for 12 cuts of its faces together."]}}